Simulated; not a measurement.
{"formula": "SrLaCuTe2S", "space_group": "Cmcm", "property": "relaxed structure and formation energy", "method": {"name": "r²SCAN+rVV10", "program": "dft"}, "notes": ["A learned potential took the relaxation's first steps, and DFT finished it. No distortion of lower symmetry was looked for, except any that an order of spins or orbitals brings, so the crystal may be unstable against one.", "The values with spin–orbit coupling rest on a further run, with no atom moved. All the others leave it out.", "The hull is built from a list of measured and predicted phases of these elements, in the same method. Most of those were relaxed by a learned potential and then loosely by DFT, which in a few left the potential's cell as it was.", "In our tests the cohesive energies of 22 transition metals missed by 0.4 eV per atom on average, and a compound carries its elements' errors in proportion.", "Our list of phases has no other structure of this formula, so none was compared.", "r²SCAN+rVV10 puts Cu's and Ag's filled d levels too high, so such a compound's gap is typically 0.6 to 1.1 eV too narrow, and can close.", "With spin–orbit coupling a gap in r²SCAN+rVV10 is usually too narrow, so it needn't be nearer the real one than the gap without."], "values": {"formation_energy_eV_per_atom": -1.607, "energy_above_hull_meV_per_atom": 84, "cohesive_energy_eV_per_atom": 4.67, "band_gap_eV": 0.97, "gap_is_direct": false, "least_direct_gap_eV": 1.4, "density_g_per_cm3": 5.72, "volume_Å3_per_atom": 27.95, "magnetic_order": "none", "formation_energy_with_spin_orbit_eV_per_atom": -1.603, "band_gap_with_spin_orbit_eV": 0.81, "least_direct_gap_with_spin_orbit_eV": 1.29, "dimensions_of_bonding": 3, "is_polar": false, "nearest_neighbours_Å": {"Cu–S": 2.51, "Cu–Te": 2.63, "La–S": 2.88, "Sr–S": 3.08}, "neighbours": {"Sr": "2 S at 3.08 Å (89° apart), 6 Te (4 at 3.42 and 2 at 3.67 Å) and 1 Cu at 3.48 Å", "La": "2 S at 2.88 Å, 4 Te at 3.16 Å and 4 Cu at 3.50 Å [LaS₂Te₄ octahedron, angles 86 to 94°]", "Cu": "2 S at 2.51 Å, 2 Te at 2.63 Å, 1 Sr at 3.48 Å and 4 La at 3.50 Å", "Te": "1 Cu at 2.63 Å, 2 La at 3.16 Å and 3 Sr (2 at 3.42 and 1 at 3.67 Å)", "S": "2 Cu at 2.51 Å (118° apart), 2 La at 2.88 Å and 2 Sr at 3.08 Å"}, "lowest_mixture_of_other_formulas": [{"formula": "LaCuTeS", "space_group": "P2_1/c", "share_of_atoms": 0.667, "formation_energy_eV_per_atom": -1.516, "structure_is_from": "the Materials Project"}, {"formula": "SrTe", "space_group": "Fm-3m", "share_of_atoms": 0.333, "formation_energy_eV_per_atom": -2.04, "structure_is_from": "the Materials Project"}], "energy_above_that_mixture_meV_per_atom": 84}, "structure": {"cell": {"a": 4.302, "b": 14.271, "c": 10.925}, "sites": [["Sr", "4c", 0, 0.2812, 0.25], ["La", "4a", 0, 0, 0], ["Cu", "4c", 0, 0.5253, 0.25], ["Te", "8f", 0, 0.3481, 0.5747], ["S", "4c", 0, 0.9353, 0.25]], "relaxed_in": "r²SCAN+rVV10", "before_relaxation": {"source": "a calculated one from the Open Quantum Materials Database", "space_group": "Cmcm", "cell": {"a": 4.274, "b": 14.51, "c": 10.875}, "sites": [["Sr", "4c", 0, 0.2813, 0.25], ["La", "4a", 0, 0, 0], ["Cu", "4c", 0, 0.524, 0.25], ["Te", "8f", 0, 0.3482, 0.5739], ["S", "4c", 0, 0.9342, 0.25]]}}, "notes_on_the_results": {"notes": ["Through its 6 Te and 2 S, Sr shares faces with 2 Sr, edges with 4 Sr, 6 La and 3 Cu, and corners with 4 La and 4 Cu. Through its 4 Te and 2 S, La shares edges with 6 Sr, 2 La and 4 Cu, and corners with 4 Sr and 2 La (La–S–La 143°). Through its 2 Te and 2 S, Cu shares edges with 3 Sr and 4 La, and corners with 4 Sr and 2 Cu (Cu–S–Cu 118°).", "The formation energy is relative to fcc Sr (ferromagnetic in r²SCAN+rVV10, unlike the real metal; the moments lower that metal by about 8 meV per Sr atom), double hcp La, fcc Cu, trigonal Te and orthorhombic S₈.", "No moments survive from a start with parallel spins.", "The band gap is indirect, from Γ to the zone-boundary point k = (0, 1, 0). The least direct gap lies at a point near k = (0, 0.5, 0). Here k is in the reciprocal axes of the conventional cell."], "on_the_method": {"known_error": "On compounds with a large volume per atom in our tests, it missed measured formation enthalpies by 0.06 eV per atom and volumes by 1.7% on average. Its competing phases and elements may have used any of our builds. Put on one zero, their energies agreed within 0.13 meV per atom in nine of ten, but about one magnetic run in fifty ended in another state."}}, "run_times": {"relaxation_and_ground_state": ["The learned potential PET-MAD, first guess at the structure, which DFT may not use (12 atoms): 13 s on 4 vCPUs (AMD EPYC).", "r²SCAN+rVV10 single point, 3 runs (12 atoms): from 11 s (24 k-points) to 22 s (108 k-points) on 4 vCPUs (AMD EPYC), summing to 55 s.", "r²SCAN+rVV10 relaxation, 2 runs (12 atoms): 9 s (81 k-points, 2 steps) and 10 s (48 k-points, 6 steps) on 16 vCPUs (AMD EPYC).", "r²SCAN+rVV10 single point with band energies (12 atoms, 48 k-points, bands at 53 k-points): 10 s on 16 vCPUs (AMD EPYC).", "r²SCAN+rVV10 single point with band energies (12 atoms, 48 k-points, bands at 21 k-points): 19 s on 4 vCPUs (AMD EPYC).", "r²SCAN+rVV10+SOC single point with band energies, 2 runs (12 atoms, 24 k-points): 12 s (bands at 9 k-points) and 14 s (with a search for the band edges over many further k-points) on 16 vCPUs (AMD EPYC).", "Together these used 20 vCPU-minutes."]}}